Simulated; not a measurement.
{"formula": "Sr2SiO4", "space_group": "P2_1/c", "property": "band gap", "method": {"name": "HSE06, without phonons or spin–orbit coupling, but for the values that name the coupling", "program": "dft"}, "notes": ["Coordinates of k are in the reciprocal axes of the conventional cell."], "values": {"band_gap_eV": 6.34, "gap_type": "indirect", "valence_top_at": "zone-boundary point k = (0.5, 0, 0)", "conduction_bottom_at": "Γ", "least_direct_gap_eV": 6.37, "least_direct_gap_at": "Γ", "band_gap_with_spin_orbit_eV": 6.34}, "structure": {"cell": {"a": 5.673, "b": 7.089, "c": 11.01, "beta": 117.85}, "sites": [["Sr", "4e", 0.0296, 0.0003, 0.3026], ["Sr", "4e", 0.3135, 0.1579, 0.0767], ["Si", "4e", 0.3395, 0.7212, 0.0813], ["O", "4e", 0.155, 0.6774, 0.6412], ["O", "4e", 0.2429, 0.6816, 0.4292], ["O", "4e", 0.2909, 0.0042, 0.5698], ["O", "4e", 0.3459, 0.2308, 0.8221]], "relaxed_in": "r²SCAN", "starting_structure": "a calculated one from the Materials Project"}, "ground_state": {"method": "r²SCAN", "program": "dft", "energy_above_hull_meV_per_atom": 0, "band_gap_eV": 5.4, "magnetic_order": "none"}, "notes_on_the_results": {"notes": ["Spin–orbit coupling doesn't change the gap in r²SCAN on this structure, and so is taken not to change HSE06's."], "on_the_method": {"known_error": "In our tests on 19 crystals other than halides to which it gave over 6 eV, HSE06 missed the measured gap, mostly an edge of absorption, by 0.65 eV on average, and was usually too narrow."}}, "run_times": {"this_property": ["HSE06 single point (28 atoms, 18 k-points): 53 s on 16 vCPUs (Intel Xeon).", "r²SCAN+SOC single point with band energies (28 atoms, 24 k-points, with a search for the band edges): 10 min on 16 vCPUs (AMD EPYC).", "Together these used 2.9 vCPU-hours.", "Of these, the runs added for a study of the band edges with spin–orbit coupling used 2.7 vCPU-hours."]}}